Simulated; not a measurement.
{"formula": "Rh3PtGa", "space_group": "C2/c", "property": "band gap", "method": {"name": "HSE06, without phonons or spin–orbit coupling", "program": "dft", "known_error": "In our tests HSE06 closed several narrow gaps, of up to 0.3 eV, and an optical one of 0.75 eV. A zero can also be false where the real crystal has a lower symmetry."}, "values": {"band_gap_eV": 0.0, "band_gap_with_spin_orbit_eV": null}, "structure": {"cell": {"a": 4.645, "b": 13.614, "c": 4.68, "beta": 107.92}, "sites": [["Rh", "4e", 0, 0.0512, 0.25], ["Rh", "4e", 0, 0.2485, 0.25], ["Rh", "4e", 0, 0.4476, 0.25], ["Pt", "4e", 0, 0.8505, 0.25], ["Ga", "4e", 0, 0.6482, 0.25]], "relaxed_in": "r²SCAN", "starting_structure": "a calculated one from the Alexandria database"}, "ground_state": {"method": "r²SCAN", "program": "dft", "energy_above_hull_meV_per_atom": 46, "band_gap_eV": 0.0, "band_gap_with_spin_orbit_eV": 0.0, "magnetic_order": "none"}, "notes_on_the_results": {"notes": ["HSE06 with spin–orbit coupling wasn't run, since so plain a metal would have no gap with it either."]}, "run_times": {"this_property": ["HSE06 single point with band energies (10 atoms, 100 k-points, bands at 13 k-points): 61 s on 16 vCPUs (Intel Xeon)."]}}